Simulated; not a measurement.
{"series": "Fluorite oxides with 2 Y on cation sites, 1 anion vacancy and 1 uncompensated anion vacancy, in a cell of 32 formula units, stress-free", "what_changes": "the host", "about": "These values are gathered from the members' own records, and the series may have further members that aren't given here. A pair of members is compared in the methods that have both. The methods disagree on it if two put it in opposite orders, each by more than any stated margin, and it's otherwise too close to tell if one is within that margin. Signs are counted likewise. A percentage is null where the mean size is within the margin. Agreement between methods doesn't show that they're right.", "quantities": [{"quantity": "the monoclinic (P2₁/c) phase's energy over the polar phase's, in meV per formula unit"}, {"quantity": "the tetragonal (P4₂/nmc) phase's energy over the polar phase's, in meV per formula unit"}, {"quantity": "the polar phase's gap, in eV", "methods_and_checks": ["DFT, from structures that the learned potential PET-MAD proposed. Each semilocal functional has its own relaxations, and any other method is a single point on those of r²SCAN+rVV10. The gap counts a defect's level. The nearest checks against measurements follow. The HSE06 gap, against a film of Hf0.5Zr0.5O2: 6% too high on 1 value (mark 10%). This met our marks."], "members": [{"member": "Hf0.5Zr0.5O2"}, {"member": "HfO2"}, {"member": "ZrO2"}], "agreement": {"margin": 0.03, "all methods": {"on_each_member's_sign": {"agree": 3, "disagree": 0}, "on_each_pair's_order": {"agree": 3, "disagree": 0}}}}, {"quantity": "the barrier to uniform reversal by the tetragonal structure, in meV per formula unit"}, {"quantity": "the barrier to uniform reversal across the cation planes, in meV per formula unit"}, {"quantity": "the barrier on the lowest free path found, in meV per formula unit"}, {"quantity": "the polarisation that reverses by the tetragonal structure, in μC/cm²", "methods_and_checks": ["DFT, from structures that the learned potential PET-MAD proposed. Each semilocal functional has its own relaxations, and any other method is a single point on those of r²SCAN+rVV10. The nearest checks against measurements follow, for r²SCAN+rVV10. The polarisation by the tetragonal route, against spontaneous ones inferred from Y-doped HfO2 films: 12% off on 3 values (mark 20%). This met our marks. That polarisation, against √3 times the remanent one of (111) HfO2 films with Ce, Y or Zr: 2.1 times as large on 5 values (mark 20%); the changes are 46% off; 2 of 2 go the right way. This missed our marks. A remanent value counts only the part of a film that is polar and switches."], "members": [{"member": "Hf0.5Zr0.5O2"}, {"member": "HfO2"}, {"member": "ZrO2"}], "agreement": {"margin": 0.3, "all methods": {"on_each_member's_sign": {"agree": 3, "disagree": 0}, "on_each_pair's_order": {"agree": 2, "disagree": 0, "too_close_to_tell": 1}}}}, {"quantity": "the polarisation that reverses across the cation planes, in μC/cm²", "methods_and_checks": ["DFT, from structures that the learned potential PET-MAD proposed. Each semilocal functional has its own relaxations, and any other method is a single point on those of r²SCAN+rVV10. The nearest checks against measurements follow, for r²SCAN+rVV10. The polarisation by the tetragonal route, against spontaneous ones inferred from Y-doped HfO2 films: 12% off on 3 values (mark 20%). This met our marks. That polarisation, against √3 times the remanent one of (111) HfO2 films with Ce, Y or Zr: 2.1 times as large on 5 values (mark 20%); the changes are 46% off; 2 of 2 go the right way. This missed our marks. A remanent value counts only the part of a film that is polar and switches."], "members": [{"member": "Hf0.5Zr0.5O2"}, {"member": "HfO2"}, {"member": "ZrO2"}], "agreement": {"margin": 0.3, "all methods": {"on_each_member's_sign": {"agree": 3, "disagree": 0}, "on_each_pair's_order": {"agree": 1, "disagree": 0, "too_close_to_tell": 2}}}}]}